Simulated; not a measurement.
{"material": "amorphous SiO₂/largely crystalline HfO₂ with an oxide layer of 50% Sr and 50% Ta", "family": "dipole layers between amorphous silica and largely crystalline hafnia", "design": {"dopant": "Ta", "codopant": "Sr", "share": 50}, "added_cations_1e14_per_cm2": {"Sr": 3.63, "Ta": 3.63}, "method": "Learned potentials made this structure. NEP89 quenched the two films, and PET-MAD relaxed them, and then, with every mass set to 25 u, melted the middle of the stack at 5000 K, held it at 3200 K for 4.5 ps, cooled it to 1400 K in 9 ps and then to 100 K, and relaxed it. r²SCAN at 500 eV (PAW, Γ point, dipole correction) then relaxed it for up to 12 steps, towards 0.12 eV/Å. Atoms tagged 0 stayed where the potentials put them, and those tagged 2 moved as one body. The undoped stacks' and crystalline oxides' values were calculated beforehand in the DFT code, with the same PAW files. A threshold shift is the vacuum step of a blank, which is the same stack with a layer of HfO₂, less this stack's.", "check_against_measurements": "This method missed its check: for six elements, differences between mean shifts were 0.32 V off, where 0.25 was allowed and predicting no change gives 0.44. That supports a large change's direction, and not its size. The other quantities are unchecked. Measured with Sr alone, in other stacks: the most negative of five caps of unknown dose (Kirsch et al., Applied Physics Letters, 2008), whose shifts were 0.25 to 0.6 V in size (Sivasubramani et al., VLSI Symposium 2007).", "limits": "There is no silicon channel, gate metal or fixed charge, and the layer was put at the interface by hand. The potentials have no explicit long-range electrostatics. PET-MAD's energies favour large dipoles more than r²SCAN's do, so it probably exaggerates differences between layers. The slab's free faces can set its gap. The melt's height is fixed by an assumed volume for each oxide, which the added thickness mostly repeats.", "note": "This is one small glass. Its step scatters from glass to glass by 0.6 to 1.2 V, depending on the layer, so only the mean of many is a prediction. A state's shares are as the DFT code divides it among the atoms, and another division would give other shares.", "zero_of_the_shifts": "The blank only adds HfO₂ to HfO₂, which should shift nothing, yet its vacuum step lies 0.26 ± 0.05 V from that of the stack with no layer, for an unknown cause. So the zero of these shifts is unsure by about that much, and those from the blank were mostly more negative than the measured ones.", "threshold_shift_of_all_cells_V": {"mean": -0.627, "standard_error": 0.074, "cells": 128, "mean_from_the_stack_with_no_layer": -0.362}, "r2SCAN": {"vacuum_step_hafnia_less_silica_eV": -0.466, "slab_gap_eV": 4.414, "highest_filled_state_shares": {"O": 0.95, "Si": 0.0, "Hf": 0.05, "Ta": 0.0, "Sr": 0.0}, "lowest_empty_state_shares": {"O": 0.35, "Si": 0.0, "Hf": 0.21, "Ta": 0.42, "Sr": 0.01}, "threshold_shift_V": -0.484, "largest_force_left_eV_per_angstrom": 0.312, "dopants": {"Sr": {"effective_coordination_number": 4.9, "oxygen_bond_angstrom": 2.559, "share_of_its_oxygens_on_Si": 0.32, "share_of_its_oxygens_on_Hf": 0.47}, "Ta": {"effective_coordination_number": 4.74, "oxygen_bond_angstrom": 1.925, "share_of_its_oxygens_on_Si": 0.11, "share_of_its_oxygens_on_Hf": 0.56}}, "Si_O_Si_bridges": 46, "oxygens_on_one_Si": 4, "O_O_bonds": 0}, "structure_from_the_learned_potentials": {"cell_angstrom": [10.5, 10.5, 29.0], "elements": "O O O O Si O O Si O O O Si O O Si O O Si O O O O O O O O O O Si O Si O Si O O Si O Si O O O O Si O Si O O Si O O Si Si Si O O Si O O O O O Si Si O Si Si O Si Si Si O O O O O O O O O O Hf Hf Hf Hf Hf O Hf O O Hf Hf O O O O O O O O Hf O O O Hf Hf O Hf O O Hf Hf O Hf O O Hf O O O O O O Hf O O Hf Hf Hf O O Hf Hf Hf O Hf O O O O O O O O O O O Ta Ta Sr O Ta O O Ta Sr O Sr O O Sr O O O O O O", "tags": "0100001010110000100011001011011001110111011010101010100011111110001101102121212122212111221212222211221212211112222121111221121121112222111112211111111111111111111111", "positions_angstrom": [[1.927, 1.31, 7.441], [7.293, 9.752, 12.266], [3.949, 4.829, 5.67], [0.362, 1.265, 5.32], [1.901, 1.433, 5.808], [4.692, 8.739, 5.186], [6.626, 7.144, 11.281], [2.369, 4.428, 5.8], [1.523, 0.801, 12.438], [0.579, 6.617, 7.244], [10.114, 6.638, 12.113], [5.088, 7.524, 10.939], [9.398, 4.539, 7.021], [5.057, 4.369, 7.871], [8.849, 8.543, 5.866], [2.846, 0.21, 5.294], [3.21, 1.8, 15.166], [0.757, 1.27, 8.558], [10.086, 7.746, 5.144], [2.122, 8.178, 5.665], [9.519, 0.367, 11.51], [8.198, 5.038, 11.663], [7.41, 8.107, 5.233], [7.438, 3.297, 8.246], [5.252, 2.572, 9.746], [5.612, 6.641, 6.48], [4.891, 7.93, 9.373], [1.936, 6.909, 10.92], [5.364, 5.053, 6.44], [0.108, 3.97, 11.665], [2.779, 5.696, 11.58], [6.166, 9.104, 7.304], [8.04, 3.655, 6.769], [2.464, 4.364, 10.7], [0.216, 5.066, 9.359], [8.892, 7.976, 9.025], [9.86, 1.13, 7.753], [0.639, 0.074, 11.369], [2.355, 5.476, 13.137], [0.825, 2.599, 9.468], [2.357, 2.89, 5.246], [8.171, 9.195, 9.811], [7.382, 5.904, 10.587], [6.804, 4.389, 5.959], [0.948, 3.944, 10.293], [1.598, 4.3, 7.256], [5.203, 0.817, 11.837], [5.981, 8.136, 5.996], [7.293, 1.076, 10.334], [1.528, 5.65, 5.045], [5.67, 1.14, 10.315], [9.491, 1.085, 6.166], [6.04, 3.739, 8.969], [8.904, 10.156, 5.714], [3.611, 9.394, 7.492], [0.962, 7.053, 5.726], [4.283, 6.203, 11.409], [10.37, 7.882, 9.667], [8.202, 6.541, 9.344], [0.94, 0.132, 9.734], [6.291, 4.893, 10.033], [8.114, 10.339, 10.955], [5.673, 9.934, 12.611], [8.875, 8.168, 7.44], [4.966, 9.235, 8.383], [0.256, 5.11, 7.759], [4.736, 8.798, 11.857], [9.647, 5.068, 12.357], [3.306, 9.262, 5.892], [0.501, 7.572, 11.106], [5.105, 0.034, 9.299], [8.444, 2.309, 5.946], [2.512, 6.751, 23.893], [2.403, 0.442, 20.229], [2.508, 1.502, 23.896], [9.465, 2.952, 20.08], [6.009, 9.191, 23.951], [0.684, 3.153, 18.129], [4.257, 1.541, 21.941], [9.583, 4.642, 13.886], [9.51, 5.38, 22.421], [4.26, 2.794, 23.526], [0.761, 8.043, 23.523], [9.544, 4.438, 18.621], [7.758, 8.044, 23.523], [4.289, 0.29, 18.564], [0.829, 7.096, 19.82], [6.053, 8.204, 20.201], [7.759, 1.544, 21.941], [0.76, 2.793, 23.524], [0.718, 1.833, 19.803], [2.51, 9.192, 23.955], [0.643, 0.455, 18.303], [0.761, 4.265, 22.135], [0.756, 1.542, 21.939], [2.51, 3.942, 23.953], [9.508, 6.748, 23.893], [7.757, 6.793, 21.938], [2.445, 3.036, 20.082], [6.05, 9.591, 18.704], [6.008, 6.75, 23.893], [9.51, 3.939, 23.946], [0.746, 5.668, 18.442], [2.512, 0.13, 22.426], [2.326, 9.725, 18.44], [6.009, 1.501, 23.896], [6.01, 5.38, 22.422], [9.481, 0.396, 20.282], [9.51, 8.18, 20.097], [7.725, 6.988, 19.85], [4.12, 1.828, 19.871], [7.759, 9.516, 22.135], [6.01, 0.13, 22.426], [9.51, 9.188, 23.947], [6.01, 3.942, 23.95], [7.707, 1.85, 19.859], [4.258, 6.791, 21.936], [2.14, 4.942, 16.211], [0.659, 8.468, 18.198], [8.737, 0.277, 15.843], [6.002, 5.665, 20.263], [4.259, 4.264, 22.136], [4.259, 8.042, 23.523], [5.713, 2.608, 16.785], [4.296, 5.285, 18.268], [7.76, 2.794, 23.524], [9.488, 9.594, 18.677], [6.09, 4.318, 18.024], [4.26, 9.514, 22.137], [2.564, 5.681, 20.207], [2.392, 4.416, 18.467], [4.386, 6.913, 19.717], [9.511, 0.13, 22.424], [0.764, 9.516, 22.137], [2.51, 5.379, 22.423], [7.759, 4.266, 22.134], [6.087, 0.438, 20.326], [3.413, 2.551, 17.886], [5.881, 2.898, 19.6], [4.781, 8.12, 18.046], [9.506, 5.675, 20.298], [9.51, 1.498, 23.896], [0.759, 6.791, 21.939], [7.765, 8.434, 18.219], [0.903, 7.57, 14.817], [7.798, 0.483, 18.356], [7.514, 1.51, 16.512], [2.221, 6.303, 14.884], [0.773, 2.963, 15.566], [9.537, 4.827, 16.557], [8.194, 4.968, 15.336], [2.964, 10.154, 16.578], [5.326, 9.817, 14.134], [4.184, 1.298, 16.62], [9.332, 8.686, 14.181], [0.661, 8.972, 11.902], [5.86, 7.79, 15.796], [7.74, 5.501, 18.452], [8.0, 2.93, 17.97], [2.818, 9.92, 14.07], [6.478, 5.132, 16.175], [7.949, 2.912, 15.269], [3.688, 7.337, 14.979], [8.025, 6.78, 14.787], [2.644, 8.168, 19.761], [5.964, 0.17, 16.582]]}, "structure_after_r2SCAN": {"cell_angstrom": [10.5, 10.5, 29.0], "elements": "O O O O Si O O Si O O O Si O O Si O O Si O O O O O O O O O O Si O Si O Si O O Si O Si O O O O Si O Si O O Si O O Si Si Si O O Si O O O O O Si Si O Si Si O Si Si Si O O O O O O O O O O Hf Hf Hf Hf Hf O Hf O O Hf Hf O O O O O O O O Hf O O O Hf Hf O Hf O O Hf Hf O Hf O O Hf O O O O O O Hf O O Hf Hf Hf O O Hf Hf Hf O Hf O O O O O O O O O O O Ta Ta Sr O Ta O O Ta Sr O Sr O O Sr O O O O O O", "tags": "0100001010110000100011001011011001110111011010101010100011111110001101102121212122212111221212222211221212211112222121111221121121112222111112211111111111111111111111", "positions_angstrom": [[1.927, 1.31, 7.441], [7.25, 9.846, 12.204], [3.949, 4.829, 5.67], [0.362, 1.265, 5.32], [1.901, 1.433, 5.808], [4.692, 8.739, 5.186], [6.649, 7.204, 11.257], [2.369, 4.428, 5.8], [1.504, 0.86, 12.368], [0.579, 6.617, 7.244], [10.223, 6.71, 11.915], [5.109, 7.56, 10.94], [9.398, 4.539, 7.021], [5.057, 4.369, 7.871], [8.849, 8.543, 5.866], [2.846, 0.21, 5.294], [3.056, 3.065, 14.997], [0.757, 1.27, 8.558], [10.086, 7.746, 5.144], [2.122, 8.178, 5.665], [9.541, 0.248, 11.496], [8.213, 5.169, 11.782], [7.41, 8.107, 5.233], [7.438, 3.297, 8.246], [5.244, 2.61, 9.711], [5.612, 6.641, 6.48], [4.894, 7.946, 9.37], [2.041, 6.938, 10.625], [5.364, 5.053, 6.44], [0.041, 4.002, 11.707], [2.794, 5.793, 11.51], [6.166, 9.104, 7.304], [8.04, 3.655, 6.769], [2.42, 4.377, 10.792], [0.223, 5.045, 9.358], [8.901, 7.998, 9.017], [9.86, 1.13, 7.753], [0.695, 0.074, 11.298], [2.321, 5.877, 13.06], [0.801, 2.587, 9.51], [2.357, 2.89, 5.246], [8.151, 9.215, 9.772], [7.42, 5.944, 10.627], [6.804, 4.389, 5.959], [0.915, 3.94, 10.352], [1.598, 4.3, 7.256], [5.166, 0.887, 11.753], [5.981, 8.136, 5.996], [7.317, 1.134, 10.278], [1.528, 5.65, 5.045], [5.683, 1.186, 10.256], [9.491, 1.085, 6.166], [6.058, 3.774, 8.972], [8.904, 10.156, 5.714], [3.611, 9.394, 7.492], [0.962, 7.053, 5.726], [4.329, 6.213, 11.36], [10.415, 7.985, 9.536], [8.268, 6.556, 9.387], [0.97, 0.119, 9.68], [6.373, 4.898, 10.047], [8.095, 10.373, 10.893], [5.631, 10.034, 12.561], [8.875, 8.168, 7.44], [4.966, 9.235, 8.383], [0.256, 5.11, 7.759], [4.75, 8.836, 11.851], [9.71, 5.215, 12.393], [3.306, 9.262, 5.892], [0.628, 7.612, 10.913], [5.148, 0.058, 9.251], [8.444, 2.309, 5.946], [2.165, 8.064, 23.766], [2.09, 1.708, 20.094], [2.161, 2.814, 23.768], [9.118, 4.264, 20.004], [5.663, 10.504, 23.824], [0.352, 4.422, 18.113], [3.91, 2.854, 21.814], [9.685, 5.093, 13.973], [9.164, 6.692, 22.294], [3.913, 4.107, 23.398], [0.414, 9.356, 23.396], [9.237, 5.71, 18.519], [7.412, 9.357, 23.396], [3.993, 1.475, 18.386], [0.453, 8.409, 19.655], [5.709, 9.456, 20.136], [7.412, 2.856, 21.813], [0.413, 4.106, 23.397], [0.39, 3.116, 19.71], [2.164, 10.504, 23.828], [0.366, 1.789, 18.144], [0.415, 5.578, 22.008], [0.409, 2.855, 21.812], [2.164, 5.255, 23.826], [9.162, 8.061, 23.766], [7.41, 8.106, 21.811], [2.155, 4.293, 19.991], [5.674, 10.759, 18.67], [5.661, 8.063, 23.766], [9.163, 5.252, 23.819], [0.432, 6.948, 18.301], [2.166, 1.442, 22.299], [1.985, 11.0, 18.309], [5.663, 2.814, 23.768], [5.663, 6.693, 22.295], [9.142, 1.706, 20.069], [9.148, 9.494, 19.847], [7.432, 8.284, 19.715], [3.813, 3.033, 19.735], [7.413, 10.829, 22.008], [5.663, 1.443, 22.298], [9.164, 10.501, 23.819], [5.664, 5.254, 23.823], [7.38, 3.118, 19.767], [3.911, 8.104, 21.809], [1.896, 5.773, 16.206], [0.312, 9.784, 18.007], [8.695, 1.505, 16.34], [5.669, 6.918, 20.105], [3.913, 5.577, 22.009], [3.913, 9.355, 23.396], [5.423, 3.795, 16.893], [3.99, 6.487, 18.132], [7.414, 4.107, 23.397], [9.136, 10.969, 18.366], [5.804, 5.558, 18.032], [3.913, 10.827, 22.009], [2.245, 6.961, 20.081], [2.079, 5.638, 18.386], [4.02, 8.128, 19.601], [9.165, 1.442, 22.296], [0.417, 10.829, 22.01], [2.164, 6.692, 22.296], [7.413, 5.579, 22.007], [5.648, 1.715, 20.246], [3.024, 3.698, 17.763], [5.568, 4.174, 19.559], [4.451, 9.285, 17.928], [9.185, 7.0, 20.168], [9.163, 2.81, 23.769], [0.412, 8.103, 21.812], [7.358, 9.662, 18.025], [1.027, 8.281, 14.579], [7.235, 1.695, 18.347], [7.167, 2.654, 16.48], [2.202, 6.878, 14.73], [0.624, 3.57, 15.819], [9.221, 5.908, 16.442], [7.982, 5.753, 15.143], [2.588, 11.418, 16.411], [5.296, 10.079, 14.085], [3.911, 2.519, 16.474], [9.437, 8.988, 13.718], [0.826, 8.982, 11.744], [5.834, 8.538, 15.908], [7.441, 6.785, 18.327], [7.714, 4.121, 17.873], [2.791, 10.335, 14.216], [6.365, 6.111, 16.094], [7.537, 3.802, 15.023], [3.699, 7.834, 14.948], [7.884, 7.407, 14.295], [2.286, 9.442, 19.598], [5.66, 1.454, 16.175]]}, "run_times": ["melt and quench of 2 cells with the learned potential PET-MAD, 64 runs (166 atoms): 3,141 to 6,192 s each on 4 vCPUs (AMD EPYC).", "r²SCAN relaxation, 128 runs (166 atoms): 117 to 1,399 s each on 16 vCPUs (AMD EPYC, Intel Xeon).", "HSE06 single point, 4 runs (166 atoms): 472 to 750 s each on 16 vCPUs (AMD EPYC, Intel Xeon)."]}